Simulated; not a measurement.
{"formula": "CaV2O4", "space_group": "R3m", "property": "magnetocrystalline anisotropy and orbital moments", "method": {"name": "r²SCAN with spin–orbit coupling, in the projected form, by second variation, without the spins' canting", "program": "dft", "known_error": "Our tests hardly cover such a crystal, and so don't give its error. r²SCAN has no unique form for spins that can tilt. On 60 random magnets with small cells, in the DFT code but with older PAW data and coarser k-meshes, the spin–orbit part in its multicollinear form, which we trust less, differed from the projected form's by a median of 21%, and had the other sign for 6."}, "notes": ["These values belong to the calculated collinear order, which may well not be the real one, and another order would have others.", "The anisotropy is for 0 K, and includes the dipolar energy. We haven't tested the orbital moments against measurements.", "The remaining notes are on the crystal's structure and ground state.", "In our tests on oxides, the gap in r²SCAN with a U missed measured ones by 0.5 eV on average, and was about as often too wide as too narrow.", "r²SCAN+U can choose the wrong magnetic order, or give one to a crystal that really has none."], "caution": "Some of these results are doubtful; see the notes after them.", "structure": {"cell": {"a": 6.105, "c": 15.719}, "sites": [["Ca", "3a", 0, 0, 0], ["Ca", "3a", 0, 0, 0.3758], ["V", "3a", 0, 0, 0.6201], ["V", "9b", 0.1695, 0.8305, 0.8327], ["O", "3a", 0, 0, 0.2357], ["O", "3a", 0, 0, 0.7458], ["O", "9b", 0.1481, 0.8519, 0.1016], ["O", "9b", 0.1701, 0.8299, 0.5715]], "relaxed_in": "r²SCAN+U (U = 1 eV on V)", "starting_structure": "a calculated one from the Materials Project"}, "values": {"anisotropy_constant_MJ_per_m3": 0.033, "anisotropy_energy_meV_per_magnetic_atom": 0.0088, "easy_axis": "b", "hard_axis": "[4 2 −3]", "direction_is_clear_of_the_known_error": false, "orbital_moments_μB": {"spins along b": {"V1": -0.032, "V2": -0.029}, "spins along [1 0.50 0.15]": {"V1": -0.032, "V2": -0.029}}}, "ground_state": {"method": "r²SCAN+U", "program": "dft", "energy_above_hull_meV_per_atom": 136, "magnetic_order": "antiferromagnetic"}, "notes_on_the_results": {"notes": ["In the calculated order, spins are parallel out to 3.00 Å, and opposed in 2/3 of the V2–V2 pairs at 3.10 Å and in 1/3 of the V1–V2 pairs at 3.59 Å. An element's sites are numbered as they come in the structure. The real crystal's pattern can be another.", "These values may be far off, even in sign, since it is an insulator whose V has 2 of one spin's d orbitals, and none of the other's, over 80% full.", "Spin–orbit coupling is added to the collinear state by second variation. In r²SCAN the spin moments within atomic spheres are V1 ±1.50, V2 ±1.47, O1 ±0.06 μB. This calculation leaves out the U, so its moments and gap differ from the ground state's. Without spin–orbit coupling, and on a rough k-mesh, the gap is about 0.6 eV.", "The easiest direction comes out as b. Spins along [1 0.50 0.15] cost 0.0088 meV per magnetic atom more, and along [4 2 −3], the hardest, 0.0655. The barrier between the first two is K = 0.0333 MJ/m³. K is less than semilocal functionals usually miss by in an insulator, so which direction is easier isn't settled. The order has less symmetry than the crystal, and this is for the domain whose spins are reversed by the shortest step along [110] and kept by that along b.", "In meV per magnetic atom, the energy along [1 0.50 0.15] less that along b is made of −0.0048 from spin–orbit coupling in second variation and +0.0136 from the dipolar fields between the atoms (without a sample's shape). Half the change in each element's spin–orbit energy is Ca +0.0000, V −0.0039, O −0.0008. That splits what two elements cause together equally between them, and would add up to the first part if second order were exact.", "Orbital moments are means over a site's atoms, projected on orthogonalised (Löwdin) atomic orbitals, in second variation, and positive where parallel to the atom's spin.", "The dipolar part is summed over the spin density of the run without spin–orbit coupling. It leaves out each atom's field on itself, taking an atom to be all the points that lie nearest to it. With touching spheres as the atoms, it would be +0.0128 meV per magnetic atom, in place of +0.0136.", "In its projected form, r²SCAN sees the spin density only along the direction that is being tested, so a tilt of the spins away from that direction has no exchange field. Symmetry lets the spins cant when they lie along some of these directions. The projected form leaves out the energy of that canting, which can exceed the whole anisotropy, and reverse its sign. Second variation in the multicollinear form, which includes canting but can also give an ion a false anisotropy, above all one of spin ½, comes out unstable, so the collinear order may be no minimum.", "The finest k-mesh has 384 points, with a smearing of 0.05 eV. The directions are compared by their free energies at that smearing. The PAW data and the cutoff, of 594 eV, are the defaults of the DFT code.", "The remaining notes are on the crystal's structure and ground state.", "The crystal lies 136 meV per atom above another structure of this formula, one from the Materials Project in space group P2_1/c.", "In its magnetic order, a distortion strains the crystal by up to 0.5% and shifts atoms by up to 0.03 Å, which is averaged out in the structure that is given."]}, "run_times": {"this_property": ["r²SCAN single point, 2 runs (28 atoms, spin-polarised): 42 s (24 k-points) and 63 s (48 k-points) on 8 vCPUs (Intel Xeon).", "NumPy and SciPy, dipolar sum over the spin density: 16 s on 8 vCPUs (Intel Xeon).", "r²SCAN single point with force-theorem magnetic anisotropy, continued from the converged state, 3 runs (28 atoms, 48 k-points, spin-polarised): from 3.6 min to 17 min (384-point k-mesh for the non-self-consistent bands) on 8 vCPUs (Intel Xeon), summing to 35 min.", "Together these used 5.0 vCPU-hours."]}}